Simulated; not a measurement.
{"series": "The size of Ga on a site of Ni in metals", "what_changes": "the host", "about": "These values are gathered from the members' own records, and the series may have further members that aren't given here. A pair of members is compared in the methods that have both. The methods disagree on it if two put it in opposite orders, each by more than any stated margin, and it's otherwise too close to tell if one is within that margin. Signs are counted likewise. A percentage is null where the mean size is within the margin. Agreement between methods doesn't show that they're right.", "quantities": [{"quantity": "the relaxation volume, in Å³", "methods_and_checks": ["Plane-wave PAW DFT, from supercells' stresses, with each method on its own lattice. On about 4×4×4 k-points the main method (PBEsol, or RPBE in Fe, Co and Ni) missed 63 measured volumes of solutes and vacancies in elemental metals by just over 25% of their mean size on average, with every clear sign right, which narrowly fails a mark that was set beforehand. It was worst in iron and for both vacancies that were checked, whose contractions came out about twice the measured ones. No compound was checked. The series' departures from straight lines depend on the k-mesh, and are unsure."], "members": [{"member": "B2 NiAl", "PBEsol": 6.6, "r²SCAN": 6.5, "RPBE": 7.1}, {"member": "fluorite-type NiSi2", "PBEsol": 13.9, "r²SCAN": 14.7, "RPBE": 15.2}, {"member": "orthorhombic NiSi", "PBEsol": 7.2, "r²SCAN": 7.6, "RPBE": 8.2}], "agreement": {"margin": 0.7, "all methods": {"on_each_member's_sign": {"agree": 3, "disagree": 0}, "on_each_pair's_order": {"agree": 2, "disagree": 0, "too_close_to_tell": 1}}, "r²SCAN against PBEsol": {"on_each_member's_sign": {"agree": 3, "disagree": 0}, "on_each_pair's_order": {"agree": 2, "disagree": 0, "too_close_to_tell": 1}, "mean_difference": 0.367, "mean_absolute_difference_as_percent_of_the_mean_size": 4.7, "mean_absolute_difference_in_changes_between_members_as_percent_of_their_mean_size": 12.3}, "RPBE against PBEsol": {"on_each_member's_sign": {"agree": 3, "disagree": 0}, "on_each_pair's_order": {"agree": 2, "disagree": 0, "too_close_to_tell": 1}, "mean_difference": 0.933, "mean_absolute_difference_as_percent_of_the_mean_size": 10.1, "mean_absolute_difference_in_changes_between_members_as_percent_of_their_mean_size": 11.0}}}]}